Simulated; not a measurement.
{"what": "Modifying a surface, as before an etch: OH replaced by Cl, on Si₀.₅Ge₀.₅(100), with OH on each dimer's Si and H on its Ge, on alternate sides of the row", "coverage": "3 exchanges in the cell, which is 2.4 per nm², or 3/8 for each (1×1) cell of the unreconstructed face", "series": "The coverage changes, through 1, 2, 3 and 4 in the cell.", "method": "Plane-wave PAW DFT in our DFT code, with a smooth cutoff centred on 570 eV, a Γ-centred 3×3 mesh, a dipole correction, and Gaussian smearing of 0.02 eV, extrapolated to zero. Slabs and gases were relaxed in r²SCAN+rVV10. RPBE, rev-vdW-DF2 and HSE06 are single points on the r²SCAN+rVV10 structures and lattice, and of those only rev-vdW-DF2 has dispersion. The cell keeps the untreated lattice, so a modified layer can be strained. Energies have no zero-point, thermal or spin–orbit terms, and none is a barrier. Each slab's energy had a search for lower electronic states, spin-polarised ones included (a lighter one in HSE06). Each gas is the lowest of a few shapes, in each functional's own lowest spin, which needn't be the measured ground state.", "starting_surface": "Ge₂₈H₂₄O₄Si₂₈, over 122.5 Å². The slab was cut from the bulk crystal, with 7 atomic layers and an H-capped back. The lowest 2 layers and their H are held. The best arrangements from annealing with the learned potential PET-MAD-S were at most 0.01 eV lower in DFT. The alloy is one random arrangement, with each layer half Ge and every dimer Si–Ge, whereas Ge gathers at a real face.", "search": "Basin hopping with short anneals, on the learned potentials PET-MAD-XS and PET-MAD-S (1.6), which have no spin, tried 4,795 structures, with the added atoms on the surface, in its bonds and beneath it. The lowest structures with other added elements were also tried here, first on a learned potential. The surface's own atoms could move, but none was added or lost beyond the exchange, which fixes only the net composition. A structure didn't count if a molecule had come off (but for a hydride that hydrogen bonds hold), if two like added atoms had bonded, if one lay among the held atoms, or if it stood over 6 Å above the starting top. Nor did a plain overlayer beneath which Si and Ge had changed places, though in r²SCAN+rVV10 two such exchanges together lowered the bare face's mean reaction energies with H, F, Cl and Br by 1 to 14% (0.06 to 0.77 eV a cell). Nor did one in which another OH had come apart, though that can be downhill by itself. DFT calculated 16 of them and relaxed 12, with PET-MAD-S choosing the optimiser's steps. The lowest in this cell needn't be the real surface's form, nor one that it can reach.", "known_errors": "This kind's check against measurements passed for structures, and missed for energies and levels. In r²SCAN+rVV10, 25 bond lengths of adatoms on metals, Si and Ge were off by a mean 1.3% (0.03 Å), and the commonest site was right in all 30 layers, though for I on Ni(100) the lowest structure was a rebuilt one, and not the measured overlayer. It overbound H, O, Cl and I on metals by a mean 12% of the bond to the free atom (0.41 eV in 14 cases, against a mark of 8%), and by 28% in the four with a halogen. On those 14, rev-vdW-DF2 erred by 12% and RPBE by 5%. They take the lowest calculated coverage, which can be below the measured one. In r²SCAN+rVV10, eight changes of a work function, ionisation energy or electron affinity were off by a mean 38% (0.51 eV, against a mark of 25%), and 11 of 12 measured signs were right. The largest error was 87% (2.6 eV), for O on diamond, where the search found a rebuilt layer that the real surface needn't have. No binding energy was checked on a semiconductor. Against nine measured enthalpies of reactions among main-group gases, the bare electronic energies were off by a mean 2% (0.16 eV) in r²SCAN+rVV10, 8% in RPBE, 5% in rev-vdW-DF2 and 2% in HSE06. Against four of tungsten's fluorides, which also lack spin–orbit coupling, r²SCAN+rVV10 overbound by a mean 7% (0.9 eV). Removal energies haven't been checked against measurements, and aren't etch rates. They can jump by several eV between coverages, with how well the hole heals. Of about 1,600 whose remaining atoms another calculation also reached, a fifth were over 10% lower with the rest in its lowest known form. RPBE's removal energies can be far below the others'. In one test each on Si, TiN and HfO₂, relaxing the slabs in RPBE at its own volume raised them by 1, 5 and 19% (up to 0.65 eV), which closed under a fifth of that difference. A second search, twice as hard and from another seed, ended over 0.05 eV a cell above or below the first in 3 of 78 plain overlayers, and in 33 of 76 rebuilt layers. Those 33 differed by a median 3% of the mean reaction energy (0.04 eV), and four by over 10%. On the same structures and one k-point, VASP differed from our DFT code by a mean 0.7% in both 173 reaction energies (0.01 eV) and 100 removal energies (0.03 eV).", "lowest_structure_in_r²SCAN+rVV10": "The added atoms lie on the surface, and break none of its back bonds.", "reaction_energies_eV (negative is downhill)": [{"reaction": "OH(surface) + HCl(g) → Cl(surface) + H₂O(g)", "mean_from_the_starting_surface": {"r²SCAN+rVV10": -0.23, "RPBE": -0.25, "rev-vdW-DF2": -0.25, "HSE06": -0.23}, "methods_on_its_sign": "they agree", "mean_from_2_to_3_in_the_cell": {"r²SCAN+rVV10": -0.21, "RPBE": -0.26, "rev-vdW-DF2": -0.25, "HSE06": -0.22}}, {"reaction": "OH(surface) + 1/2 Cl₂(g) → Cl(surface) + 1/2 O₂(g) + 1/2 H₂(g)", "mean_from_the_starting_surface": {"r²SCAN+rVV10": 1.3, "RPBE": 1.21, "rev-vdW-DF2": 1.32, "HSE06": 1.4}, "methods_on_its_sign": "they agree"}], "taking_off_an_atom": {"about": "The energy to take one atom of the surface into the gas, alone or with ligands from within 5 Å. PET-MAD-S ranked up to 12 unlike atoms that have enough within that reach, mostly with only their own and the nearest others, and DFT relaxed what the easiest of those left behind. That had no further search, so each value is an upper bound on its reaction's energy in this cell. A lone atom was taken from a modified site. Bonds and moves are net changes, since a like atom can drop into the hole. Only these products were tried.", "from_this_surface": [{"leaves_as": "SiCl(g)", "its_unpaired_electrons_in_r²SCAN+rVV10": 1, "energy_eV": {"r²SCAN+rVV10": 5.75, "RPBE": 4.52, "rev-vdW-DF2": 5.13, "HSE06": 5.52}, "methods_on_the_sign": "they agree", "bonds_cut": {"Ge–Si": 3}, "its_ligands": "It had 1 of its 1 ligand already. For this product no atom was tried with its neighbours' ligands, which could cost less.", "atoms_tried": 3, "largest_move_of_the_rest_Å": 1.18}], "from_the_starting_surface": [{"leaves_as": "Si(g)", "its_unpaired_electrons_in_r²SCAN+rVV10": 2, "energy_eV": {"r²SCAN+rVV10": 6.33, "RPBE": 5.66, "rev-vdW-DF2": 5.86, "HSE06": 6.26}, "methods_on_the_sign": "they agree", "bonds_cut": {"Si–Si": 2, "Ge–Si": 1, "Si–O": 1}, "net_bonds_gained_by_the_rest": {"Si–O": 2}, "atoms_tried": 6, "largest_move_of_the_rest_Å": 2.49}, {"leaves_as": "GeH(g)", "its_unpaired_electrons_in_r²SCAN+rVV10": 1, "energy_eV": {"r²SCAN+rVV10": 5.8, "RPBE": 4.65, "rev-vdW-DF2": 5.09, "HSE06": 5.7}, "methods_on_the_sign": "they agree", "bonds_cut": {"Ge–Ge": 2, "Ge–Si": 1}, "its_ligands": "It had 1 of its 1 ligand already. For this product no atom was tried with its neighbours' ligands, which could cost less.", "atoms_tried": 4, "largest_move_of_the_rest_Å": 1.98, "doubts": ["Some of these results are doubtful; see the notes after them."], "notes_on_the_results": {"doubts": ["It has little or no gap in r²SCAN+rVV10, and the mesh was chosen for a slab with one.", "In HSE06 the program warned of: unconfirmed state."]}}]}, "the_modified_layer": {"about": "All in r²SCAN+rVV10, as means over each group. For the surface's own atoms, two numbers are the values before and after the modification. Bonds are judged by distance. A back bond joins two of the starting surface's atoms, other than H and terminal groups, and counts as broken once it's 25% longer or another atom has gone into it. ICOHP (more negative for a stronger covalent bond, and not a bond energy) and the bond order ICOBI come from our DFT code's own, still provisional projection, and compare only between bonds of the same elements. Bader's charges are left out where their basins are in doubt. Löwdin's depend on the projection, and show only trends.", "added_atoms": [{"atoms": "3 Cl, bonded to 1 Si", "height_over_those_Å": 1.93, "Bader_charge_e": -0.78, "Löwdin_charge_e": -0.23, "Cl–Si": {"length_Å": 2.079, "ICOHP_eV": -6.98, "ICOBI": 0.88}}], "lowest_and_highest_added_atom_over_the_starting_top_Å": [-0.25, -0.17], "mean_distance_to_the_nearest_like_added_atom_Å": {"Cl": 5.39}, "the_surface's_atoms": [{"atoms": "3 Si, bonded to 1 Cl of the added atoms", "rise_Å": -0.03, "Bader_charge_e": [1.08, 0.84], "change_of_Löwdin_charge_e": -0.26, "back_bonds_an_atom": {"before": 3.0, "kept": 3.0}, "kept_back_bonds": {"to": "Ge, Si", "length_Å": [2.405, 2.401], "ICOHP_eV": [-5.36, -5.29], "ICOBI": [0.872, 0.886]}}], "broken_back_bonds_in_the_cell": 0}, "levels_eV": {"about": "The edges are the highest filled and lowest empty levels on the mesh, from the vacuum over the top face. The whole slab's are often states of its untreated back, so the upper half's take only levels with a third or more of their weight above about the starting slab's middle, and can jump by 1 eV or more as a level crosses that share. They are a thin slab's, which may be surface states, and aren't the bulk's ionisation energy or electron affinity.", "edges": {"r²SCAN+rVV10": {"before": {"whole_slab": [-4.7, -3.37], "upper_half": [-4.7, -3.37]}, "after": {"whole_slab": [-5.39, -4.02], "upper_half": [-5.39, -4.02]}}, "HSE06": {"before": {"whole_slab": [-4.96, -3.23], "upper_half": [-4.96, -3.23]}, "after": {"whole_slab": [-5.65, -3.88], "upper_half": [-5.65, -3.88]}}}, "rise_of_the_vacuum_level_over_the_held_atoms'_potential": {"r²SCAN+rVV10": 0.7, "RPBE": 0.68, "rev-vdW-DF2": 0.67, "HSE06": 0.7}}, "other_structures": {"others_that_r²SCAN+rVV10_relaxed_to_within_0.01_to_0.2_eV_a_cell": 4, "some_with_other_sites_or_bonds (which needn't be the next lowest)": [{"r²SCAN+rVV10_energy_above_this_one_eV_a_cell": 0.27, "added_atoms": "2 Cl bonded to 1 Ge; 1 Cl bonded to 1 Si. Broken bonds of the surface's own: 0."}, {"r²SCAN+rVV10_energy_above_this_one_eV_a_cell": 0.57, "added_atoms": "2 Cl bonded to 1 Si; 1 Cl bonded to 1 Ge and 1 Si. Broken bonds of the surface's own: 1."}]}, "structure": {"about": "Relaxed in r²SCAN+rVV10, in Cartesian Å, and without its 56 deepest atoms.", "cell": [[11.067, 0.0, 0.0], [0.0, 11.067, 0.0], [0.0, 0.0, 31.0]], "added": ["Cl 11.01 5.49 13.05", "Cl 5.57 5.66 13.02", "Cl 11.05 0.12 12.97"], "others": ["H 5.71 0.46 13.29", "O 5.35 10.92 12.64", "H 8.17 3.01 12.62", "H 2.64 8.55 12.59", "H 2.82 2.53 12.59", "H 8.39 8.14 12.57", "Ge 7.78 3.32 11.16", "Ge 3.26 2.18 11.16", "Ge 2.27 8.88 11.14", "Si 4.99 0.44 11.14", "Ge 8.79 7.79 11.14", "Si 10.52 6.06 11.12", "Si 6.06 5.07 11.09", "Si 0.51 10.59 11.05", "Ge 4.21 4.07 9.95", "Ge 6.83 1.43 9.95", "Ge 1.30 6.99 9.93", "Si 9.77 9.60 9.91", "Ge 9.63 4.23 9.85", "Si 4.08 9.77 9.85", "Si 6.99 6.85 9.84", "Si 1.46 1.30 9.82"]}, "run_times": ["r²SCAN+rVV10 relaxation of the starting surface in our DFT code, with other functionals' single points (84 atoms): 1,372 s on 16 vCPUs (AMD EPYC 9755).", "r²SCAN+rVV10 relaxations of a gas in our DFT code, with other functionals' single points, 8 runs (1 to 3 atoms): 29 to 800 s each on 8 vCPUs (AMD EPYC).", "r²SCAN+rVV10 relaxations with the treatment undone, in our DFT code (84 atoms): 403 s on 16 vCPUs (AMD EPYC).", "r²SCAN+rVV10 relaxations of the surfaces that products leave behind, in our DFT code, with other functionals' single points (82 atoms): 19,327 s on 32 vCPUs (Intel Xeon).", "HSE06 single points in our DFT code, from r²SCAN+rVV10's states (82 atoms): 141 s on one H100.", "basin hopping on the learned potentials PET-MAD-XS and PET-MAD-S (1.6), 2 runs (81 atoms): 765 to 1,171 s each on 16 vCPUs (AMD EPYC, Intel Xeon).", "r²SCAN+rVV10 relaxations of a coverage's candidates in our DFT code, with other functionals' single points (81 atoms): 2,295 s on 16 vCPUs (AMD EPYC).", "relaxations with a learned potential, and not DFT (81 atoms): 1 s on one shared H100.", "r²SCAN+rVV10 relaxations of the surfaces that products leave behind, in our DFT code, with other functionals' single points (79 atoms): 4,638 s on 16 vCPUs (Intel Xeon).", "HSE06 single points in our DFT code, from r²SCAN+rVV10's states (81 atoms): 3,422 s on 32 vCPUs (AMD EPYC 9755)."]}